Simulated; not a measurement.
{"formula": "PbTiO3", "space_group": "Imma", "property": "lattice thermal conductivity", "of": {"temperature_K": 300}, "method": {"name": "harmonic phonons by finite displacements in r²SCAN", "program": "Our DFT code for the forces and phonopy 4.13 for the interpolation, with our own scripts for the force constants and sums", "known_error": "In our tests of r²SCAN, 11 of 136 crystals with a measured structure had an imaginary mode, and in 7 crystals whose lowest mode was at 20i to 73i cm⁻¹, VASP's lay within 9 cm⁻¹ of it."}, "notes": ["The vibrations are calculated without spin–orbit coupling, which can shift them with such heavy atoms.", "The remaining notes are on the crystal's structure and ground state.", "A real form can lie above another if it is made at high pressure or temperature. DFT can also misrank two forms, as r²SCAN puts rutile above anatase, and hcp Co above bcc.", "The gap in r²SCAN is typically 20 to 30% too narrow, by our tests."], "caution": "Some of these results are doubtful; see the notes after them.", "values": {"conductivity_W_per_m_K": null}, "structure": {"cell": {"a": 5.564, "b": 7.861, "c": 5.57}, "sites": [["Pb", "4e", 0, 0.25, 0.4992], ["Ti", "4a", 0, 0, 0], ["O", "4e", 0, 0.25, 0.9778], ["O", "8g", 0.25, 0.0114, 0.25]], "relaxed_in": "r²SCAN", "starting_structure": "a calculated one from the Open Quantum Materials Database"}, "ground_state": {"method": "r²SCAN", "program": "our DFT code", "energy_above_hull_meV_per_atom": 29, "magnetic_order": "none"}, "notes_on_the_results": {"notes": ["No conductivity was calculated, since the Boltzmann equation needs every phonon to be real.", "There are imaginary modes at 3 of the 5 wavevectors that were calculated. The lowest calculated mode is 171i cm⁻¹ at Γ. It has 78% of its kinetic energy on O and 17% on Ti, and moves the atoms mostly along a. O moves furthest. So the crystal would distort at 0 K, unless zero-point motion prevents it. Heat can make such a structure stable, which harmonic phonons can't show.", "The remaining notes are on the crystal's structure and ground state.", "The crystal's relaxation began in space group Pnma with 20 atoms in the primitive cell, and ended within 0.03 Å of the higher symmetry of space group Imma.", "The crystal lies 29 meV per atom above another structure of this formula, a measured one (COD 2107521) in space group P4mm."]}, "run_times": {"this_property": ["Our DFT code, r²SCAN single point, 13 runs (10 atoms, 6×6×6 k-mesh): 12 to 30 s each on 4 vCPUs (AMD EPYC), summing to 6.0 min.", "Our DFT code, r²SCAN single point, 33 runs (20 atoms, 108 k-points): 12 to 22 s each on 16 vCPUs, summing to 8.3 min.", "Our DFT code, r²SCAN DFPT permittivity and Born charges with their ground state (10 atoms, 5×5×5 k-mesh, further k-points of its own for the field's response): 18 s on 16 vCPUs (AMD EPYC).", "phonopy, phonon spectrum and thermal properties from given force constants (10 atoms): 4 s on 4 vCPUs (Intel Xeon).", "phonopy, phonon density of states from given force constants (10 atoms): 3 s on 4 vCPUs (Intel Xeon).", "Together these used 2.7 vCPU-hours."]}}